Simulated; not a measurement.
{"formula": "Ca2Al(OH)6I·2H2O", "space_group": "P1", "property": "relaxed structure and formation energy", "method": {"name": "r²SCAN+rVV10", "program": "dft", "known_error": "On layered crystals in our tests, it missed measured formation enthalpies by 0.08 eV per atom and volumes by 1.9% on average. Its competing phases and elements may have used any of our builds. Put on one zero, their energies agreed within 0.13 meV per atom in nine of ten, but about one magnetic run in fifty ended in another state."}, "notes": ["The values with spin–orbit coupling rest on a further run, with no atom moved. All the others leave it out.", "The hull is built from a list of measured and predicted phases of these elements, in the same method. Most of those were relaxed by a learned potential and then loosely by DFT, which in a few left the potential's cell as it was.", "The formation energy leaves out zero-point energy, which matters with so much hydrogen.", "A label such as Ca1 counts that element's sites, in the structure's order.", "Our list of phases has no other structure of this formula, so none was compared.", "The gap in r²SCAN+rVV10 is typically 20 to 30% too narrow, by our tests.", "With spin–orbit coupling a gap in r²SCAN+rVV10 is usually too narrow, so it needn't be nearer the real one than the gap without."], "values": {"formation_energy_eV_per_atom": -1.76, "energy_above_hull_meV_per_atom": 0, "cohesive_energy_eV_per_atom": 4.3, "band_gap_eV": 4.73, "gap_is_direct": false, "least_direct_gap_eV": 4.81, "density_g_per_cm3": 2.49, "volume_Å3_per_atom": 11.28, "magnetic_order": "none", "formation_energy_with_spin_orbit_eV_per_atom": -1.759, "band_gap_with_spin_orbit_eV": 4.52, "least_direct_gap_with_spin_orbit_eV": 4.59, "dimensions_of_bonding": 2, "is_polar": true, "nearest_neighbours_Å": {"O–H": 0.96, "Al–O": 1.9, "Ca–O": 2.35, "H–I": 2.53}, "neighbours": {"Ca1 and Ca2": "7 O at 2.35 to 2.45 Å", "Al": "6 O (1 at 1.90 and 5 at 1.91 Å) [AlO₆ octahedron, angles 85 to 95°]", "O1, O4, O5, O6, O7 and O8": "1 H at 0.96 Å, 1 Al at 1.90 to 1.91 Å and 2 Ca at 2.35 to 2.45 Å", "O2 and O3": "2 H at 0.97 Å (105° apart) and 1 Ca at 2.41 to 2.42 Å", "H1 and H7": "1 O at 0.96 Å, facing 1 I at 2.82 to 2.83 Å (O–H···I 155 to 156°)", "H2, H4, H5 and H10": "1 O at 0.97 Å, facing 1 I at 2.53 to 2.57 Å (O–H···I 165 to 172°)", "H3, H6, H8 and H9": "1 O at 0.96 Å, facing 1 I at 3.02 to 3.12 Å (O–H···I 144 to 152°)", "I": "4 H at 2.53 to 2.57 Å"}, "shortest_distances_of_other_pairs_Å": {"Ca–Al": 3.34, "Ca–Ca": 3.48}, "lowest_mixture_of_other_formulas": [{"formula": "Ca(OH)I·4H2O", "space_group": "P-1", "share_of_atoms": 0.545, "formation_energy_eV_per_atom": -1.332, "structure_is_by_analogy": true}, {"formula": "Ca(OH)2", "space_group": "P-3m1", "share_of_atoms": 0.227, "formation_energy_eV_per_atom": -2.052, "structure_is_from": "the Materials Project"}, {"formula": "AlO(OH)", "space_group": "Pnma", "share_of_atoms": 0.182, "formation_energy_eV_per_atom": -2.55, "structure_is_from": "the Materials Project"}, {"formula": "Ca(OH)I", "space_group": "C2/m", "share_of_atoms": 0.045, "formation_energy_eV_per_atom": -2.033, "structure_is_from": "OQMD"}], "energy_above_that_mixture_meV_per_atom": -11}, "measured": ["Measured on Ca2Al(OH)6I(H2O)2 (iodoaluminate AFm, R-3): density 2.421 g/cm³ (X-ray diffraction)."], "structure": {"cell": {"a": 5.705, "b": 5.743, "c": 9.412, "alpha": 91.83, "beta": 108.19, "gamma": 119.62}, "sites": [["Ca", "1a", 0, 0, 0], ["Ca", "1a", 0.2441, 0.6163, 0.8712], ["Al", "1a", 0.6215, 0.3076, 0.9358], ["O", "1a", 0.0125, 0.411, 0.0497], ["O", "1a", 0.0479, 0.5225, 0.5943], ["O", "1a", 0.1728, 0.1099, 0.2769], ["O", "1a", 0.2303, 0.2033, 0.8214], ["O", "1a", 0.4556, 0.0473, 0.0512], ["O", "1a", 0.5958, 0.011, 0.8207], ["O", "1a", 0.6483, 0.6046, 0.0507], ["O", "1a", 0.7885, 0.5673, 0.8206], ["H", "1a", 0.113, 0.5267, 0.1515], ["H", "1a", 0.2674, 1.0214, 0.334], ["H", "1a", 0.1336, 0.0899, 0.7193], ["H", "1a", 0.1793, 0.6085, 0.5407], ["H", "1a", 0.294, 0.3018, 0.3314], ["H", "1a", 0.5763, 0.062, 0.1531], ["H", "1a", 0.6021, 0.0175, 0.7197], ["H", "1a", 0.6575, 0.6096, 0.1546], ["H", "1a", 0.6782, 0.5518, 0.716], ["H", "1a", 0.9127, 0.3337, 0.5356], ["I", "1a", 0.5826, 0.8165, 0.4354]], "relaxed_in": "r²SCAN+rVV10", "before_relaxation": {"source": "a calculated one from the Materials Project", "space_group": "P1", "cell": {"a": 5.81, "b": 5.821, "c": 9.823, "alpha": 91.64, "beta": 104.94, "gamma": 119.37}, "sites": [["Ca", "1a", 0, 0, 0], ["Ca", "1a", 0.2661, 0.6297, 0.8821], ["Al", "1a", 0.6337, 0.3139, 0.9424], ["O", "1a", 0.0065, 0.4081, 0.0495], ["O", "1a", 0.12, 0.5696, 0.6252], ["O", "1a", 0.1399, 0.0991, 0.2597], ["O", "1a", 0.2632, 0.2233, 0.8342], ["O", "1a", 0.4465, 0.0444, 0.0491], ["O", "1a", 0.6255, 0.0259, 0.8363], ["O", "1a", 0.6464, 0.6028, 0.0498], ["O", "1a", 0.8185, 0.5842, 0.8358], ["H", "1a", 0.0731, 0.4988, 0.1483], ["H", "1a", 0.1576, 0.9734, 0.3188], ["H", "1a", 0.1894, 0.1267, 0.7361], ["H", "1a", 0.2477, 0.6471, 0.567], ["H", "1a", 0.286, 0.2802, 0.3138], ["H", "1a", 0.5332, 0.045, 0.148], ["H", "1a", 0.6207, 0.0265, 0.7367], ["H", "1a", 0.6295, 0.5918, 0.1452], ["H", "1a", 0.7222, 0.5824, 0.7385], ["H", "1a", 0.9536, 0.4109, 0.5628], ["I", "1a", 0.5844, 0.8413, 0.4401]]}}, "notes_on_the_results": {"notes": ["DFT reaches this structure both by itself and after a learned potential has taken the relaxation's first steps. No distortion of lower symmetry was looked for, except any that an order of spins or orbitals brings, so the crystal may be unstable against one.", "Through its 7 O, each Ca shares edges with 3 Ca and 3 Al. Through its 6 O, Al shares edges with 6 Ca. That count leaves out I.", "The strongest bonds, judged by their lengths, form layers and single I atoms, and the shortest contact between those is H–I at 2.53 Å. Between atoms other than H it is O–I at 3.50 Å.", "The formation energy is relative to fcc Ca, fcc Al, O₂ molecules, H₂ molecules and solid I₂.", "No moments survive from a start with parallel spins.", "The band gap is indirect, from the zone-boundary point k = (0, 0.5, 0) to Γ. The least direct gap lies at Γ. Here k is in the reciprocal axes of the conventional cell."]}, "run_times": {"relaxation_and_ground_state": ["The learned potential PET-MAD, first guess at the structure, which DFT may not use (22 atoms): 15 s on 4 vCPUs (AMD EPYC).", "r²SCAN+rVV10 single point, 2 runs (22 atoms, 32 k-points, spin-polarised): 8 s each on 16 vCPUs (AMD EPYC).", "r²SCAN+rVV10 single point (22 atoms, 32 k-points): 25 s on 4 vCPUs (Intel Xeon).", "r²SCAN+rVV10 relaxation, 4 runs (22 atoms): from 11 s (32 k-points, 8 steps) to 23 s (168 k-points, 2 steps) on 16 vCPUs (Intel Xeon), summing to 63 s.", "r²SCAN+rVV10 single point with band energies, 2 runs (22 atoms, 48 k-points): 14 s (bands at 29 k-points) and 22 s (bands at 145 k-points) on 16 vCPUs (Intel Xeon).", "r²SCAN+rVV10+SOC single point with band energies, 2 runs (22 atoms, 32 k-points): 27 s (with a search for the band edges over many further k-points) and 28 s (bands at 12 k-points) on 16 vCPUs (Intel Xeon).", "Together these used 48 vCPU-minutes."]}}